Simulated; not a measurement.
{"formula": "Ba3(AsO4)2", "space_group": "R-3m", "property": "point defect", "of": {"defect": "interstitial As"}, "method": {"name": "r²SCAN supercell at one k-point, searched from several starting structures in PBEsol, relaxed in VASP, given its energies by single points in our DFT code, corrected for its size, and set against HSE06's band edges", "program": "VASP 6.6.1 for the supercells' structures, with our DFT code for their energies, our DFT code for the band edges and the permittivity, and pydefect 0.10.1 for the correction", "known_error": "This sort of defect wasn't checked systematically, but donors' levels deeper than 0.1 eV were 0.4 eV from measured ones on average, and anion vacancies' 0.6 eV; formation energies were 0.5 eV off for Schottky and Frenkel pairs, nearly all in halides, and a like calculation of neutral oxygen vacancies was 0.8 eV off. All those tests but the oxygen vacancies' had VASP's energies for the supercells, and not our DFT code's. The cells weren't relaxed again in our DFT code, which would usually change the energies only slightly. A capture's relaxation and emission peak are more sensitive to that."}, "notes": ["Charges from +3 to −3 were calculated, in a supercell of 52 atoms whose images lie 9.7 Å apart. There, at one mean-value k-point, away from Γ, VASP relaxed 23 defect structures with PBEsol, and then, with r²SCAN, the best at each charge that the defect held. A relaxation stops, often at its first step in the second functional, once it is predicted to gain under 4 meV more in the first or 8 meV in the second, and that gain is counted. One that runs out of steps may have up to 50 meV left. The size correction (after Kumagai and Oba) uses a static permittivity of 10 to 23 by axis.", "The remaining notes are on the crystal's structure and ground state.", "The gap in r²SCAN is typically 20 to 30% too narrow, by our tests."], "caution": "Some of these results are doubtful; see the notes after them.", "structure": {"cell": {"a": 5.783, "c": 21.291}, "sites": [["Ba", "3a", 0, 0, 0], ["Ba", "6c", 0, 0, 0.2061], ["As", "6c", 0, 0, 0.4071], ["O", "6c", 0, 0, 0.3279], ["O", "18h", 0.1595, 0.8405, 0.5659]], "relaxed_in": "r²SCAN", "starting_structure": "a measured one from the Crystallography Open Database"}, "values": {"host_band_gap_eV": 6.28, "stable_charges": null, "transition_levels": [{"charges": "+3/+1", "above_valence_band_eV": 2.56, "below_conduction_band_eV": 3.72}, {"charges": "+1/-1", "above_valence_band_eV": 3.53, "below_conduction_band_eV": 2.75}, {"charges": "-1/-3", "above_valence_band_eV": 4.85, "below_conduction_band_eV": 1.43}], "formation_energy_with_fermi_level_at_valence_band_top_eV": {"+3": -4.22, "+2": -1.29, "+1": 0.9, "0": 4.5, "-1": 7.96, "-2": 13.25, "-3": null}, "formation_energy_with_fermi_level_in_mid_gap_eV": 4.04, "growth_for_these_energies": {"favours_the_defect": "most", "chemical_potentials_from_elements_at_0_K_eV": {"As": 0.0}, "in_equilibrium_with": ["elemental As"]}, "opposite_growth": {"chemical_potentials_from_elements_at_0_K_eV": {"As": -5.38}, "in_equilibrium_with": ["O₂ gas at 1000 K and 1 bar", "solid BaO from the Materials Project"], "adds_to_formation_energy_eV": 5.38}, "capture_of_a_carrier": {"charge_before": 3, "captures": "electron", "zero_phonon_line_eV": 3.35, "relaxation_energy_eV": 2.36, "mean_phonon_energy_meV": 36, "huang_rhys_factor": 66.4, "classical_barrier_to_nonradiative_capture_eV": 0.1, "emission_peak_if_radiative_eV": 0.99, "emission_width_at_300_K_eV": 0.88}}, "ground_state": {"method": "r²SCAN", "program": "our DFT code", "energy_above_hull_meV_per_atom": 0, "magnetic_order": "none"}, "notes_on_the_results": {"notes": ["Aligned by the mean electrostatic potential, HSE06's valence-band top lies 0.82 eV below r²SCAN's, and its conduction-band bottom 0.34 eV above r²SCAN's, whose gap is 5.12 eV with the supercell's settings. Unless it is said below, a deep level stays put while those edges move, so its depth changes by that edge's shift.", "The formation energies and levels are from single points in our DFT code with r²SCAN, at the same k-point, on the structures that VASP relaxed: the perfect cell's and the defect's at charges of +3, +2, +1, 0, −1, −2 and −3. The elements' energies are our DFT code's too, as the chemical potentials are. The structures, the spins, the orbitals that decide which states count and the relaxation that follows a capture are VASP's. So are r²SCAN's own gap and band edges above, and the energy by which the perfect crystal traps a carrier, which therefore compares only roughly with the energies here.", "The level (+3/+1) takes more than one electron at once (negative U), and there the charge +2 lies 0.36 eV higher. The level (+1/−1) takes more than one electron at once, but there the charge 0 lies 0.06 eV higher, so near that a negative U isn't shown. The level (−1/−3) takes more than one electron at once (negative U), and there the charge −2 lies 0.44 eV higher.", "At a charge of +3, it has 4 O at 1.81 to 2.20 Å, and one Ba atom has moved 1.0 Å away from it. At a charge of +1, it has 3 O at 1.73 to 1.86 Å, and one As atom has moved 1.2 Å away from it. At a charge of −1, it has 1 O at 1.83 Å, and one O atom has moved 1.9 Å away from it. At a charge of −3, it has 2 As at 2.23 to 2.95 Å and 2 Ba at 2.97 to 3.00 Å, and one O atom has moved 1.8 Å away from it.", "At a charge of +3 the defect can capture an electron from the conduction-band bottom, which frees 3.35 eV. The atoms then move, by 10.5 amu^½ Å in mass-weighted distance, and give 2.36 eV to phonons, so the emission peaks at 0.99 eV. Of that relaxation, 0.49 eV is the correction for the cell's size, mostly for the ions' polarisation beyond it. The motion and its forces are only those within the cell. By the forces that set off that motion, the phonons' mean energy is 36 meV, and so the Huang–Rhys factor is 66. That makes the band 0.68 eV wide at half its height in the cold, and 0.88 eV at 300 K. The two states' parabolas cross 0.10 eV up, which is the classical barrier to capture without light. Any error in HSE06's gap passes into these energies. This capture is at the level (+3/+2), 2.93 eV above the valence-band top and 3.35 eV below the conduction-band bottom. That isn't among the levels above, since the state at a charge of +2 misses being stable by 0.36 eV where it comes nearest. In that state, with one unpaired electron and 59% of the atoms' spin on one As, it has 2 O at 1.82 to 1.91 Å, and one Ba atom has moved 0.8 Å away from it. Stiff modes rule the phonons' mean energy, so the Huang–Rhys factor is a lower bound. The electron is taken from its band's edge, though by this method it first traps itself in this crystal, by 0.97 eV, which would lower the zero-phonon line by as much. In our tests in GaN, this method's emission peaks were 0.15 to 0.9 eV too low.", "At a charge of +3 at least one starting structure didn't settle, or rearranged the whole cell, and is left out. The search stops at a charge of +3, though the defect has more electrons to lose. So a level may be missing, and the formation energy too high where the Fermi level is low.", "A separate search, for the crystal's doping limits, found this defect lower, with a formation energy at the valence-band top of −6.60 eV at a charge of +5 and −5.42 eV at +4 (for a charged state, that is VASP's energy plus the two codes' difference in this study). So which charges are stable isn't settled, nor is any level or energy that this undercuts.", "These numbers aren't settled, and are only for information. The charges that came out stable are +3, +1, −1 and −3.", "O₂ is taken as no richer than at 1000 K and 1 bar, and all else is at 0 K. With the Fermi level less than 1.41 eV above the valence-band top, or near enough to the conduction-band bottom, its energy may be below zero, and if so it would form until it had pushed the Fermi level back.", "The size correction reaches 2.0 eV, so the energy at a charge of +3 is less sure. Each charge's spin was chosen at a k-point that splits degenerate levels, and in PBEsol unless another came close there, so a higher one may be the true one. Only its likeliest places were calculated, so a lower one may have been missed. Only the nearest neighbours are listed, so longer bonds may be left out. HSE06 often makes so wide a gap too narrow, by a few tenths of an eV or, in the widest, by over 2 eV, so levels may lie further from one edge or both than is given, and one just inside the true gap may be missed. The edges' error also passes into the formation energies of charged states, and of those with a shallow or localised carrier.", "At one or more charges, the potentials at the distant atoms, on which the correction for the supercell's size is aligned, disagree among themselves. So that correction is unusually uncertain there, and the values that it's likeliest to spoil aren't given."]}, "run_times": {"this_property": ["Our DFT code, r²SCAN single point, 9 runs: from 7 s (13 atoms, 4×4×4 k-mesh) to 34 s (53 atoms, 1 k-point, spin-polarised, charged cell) on 4 vCPUs, summing to 3.1 min.", "Our DFT code, HSE06 single point with band energies (13 atoms, 25 k-points, bands at 1 k-point): 20 s on 16 vCPUs (AMD EPYC).", "Our DFT code, r²SCAN single point with band energies (13 atoms, 108 k-points, bands at 4 k-points): 11 s on 4 vCPUs (AMD EPYC).", "Our DFT code, r²SCAN DFPT Γ-point phonons, permittivity and Born charges with their ground state (13 atoms, 4×4×4 k-mesh, further k-points of its own for the field's response): 24 s on 16 vCPUs (AMD EPYC).", "pydefect, finite-size charge corrections, 29 runs: 2 to 4 s each on 4 vCPUs, summing to 77 s.", "Its runs, timed or not, include those on the perfect crystal, and any on an element, but not those behind its hull of competing phases."]}}